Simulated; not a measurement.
{"formula": "MgHf3P4", "space_group": "P2/c", "property": "plasma frequency and Fermi velocity", "method": {"name": "r²SCAN", "program": "The DFT code and BoltzTraP2 26.3.1", "known_error": "In our tests on 28 metals, its plasma frequencies missed the measured ones by 13% in the median and were mostly too high, most of all in the magnets Fe and FeSn, at 1.7 and 2.6 times the measured."}, "notes": ["BoltzTraP2 interpolated the bands from 11647 irreducible k-points. The sums over the Fermi surface are at 300 K, without spin–orbit coupling. The plasma frequency is Drude's, unscreened. All electrons are taken to have one mean free path λ, which isn't calculated. Correlations that make electrons heavier are left out."], "structure": {"cell": {"a": 6.445, "b": 7.434, "c": 6.412, "beta": 109.47}, "sites": [["Mg", "2e", 0, 0.1162, 0.25], ["Hf", "2e", 0, 0.6213, 0.25], ["Hf", "2f", 0.5, 0.3788, 0.25], ["Hf", "2f", 0.5, 0.8729, 0.25], ["P", "4g", 0.2491, 0.372, 0.4981], ["P", "4g", 0.2516, 0.1276, 0.0023]], "relaxed_in": "r²SCAN", "starting_structure": "a calculated one from the Alexandria database"}, "values": {"plasma_frequency_eV": 4.19, "rms_fermi_velocity_1e5_m_per_s": 6.01, "resistivity_times_mean_free_path_1e-16_ohm_m2": 18.1, "lowest_plasma_frequency_eV": 3.66, "highest_plasma_frequency_eV": 4.55, "resistivity_times_mean_free_path_along_best_axis_1e-16_ohm_m2": 14.5, "resistivity_times_mean_free_path_along_worst_axis_1e-16_ohm_m2": 24.6}, "ground_state": {"method": "r²SCAN", "program": "dft", "energy_above_hull_meV_per_atom": 25, "magnetic_order": "none"}, "notes_on_the_results": {"notes": ["The plasma frequency is 4.55 eV at 12° from [10−1], 4.31 at 11° from [101] and 3.66 along b, with a root mean square of 4.19. On their own k-mesh, these sums have 0.34 states per eV and atom at the Fermi level.", "The resistivity times λ is 14.5 × 10⁻¹⁶ Ω m² at 5° from [10−1], 17.9 at 5° from [101] and 24.6 along b, with a harmonic mean of 18.1."]}, "run_times": {"this_property": ["r²SCAN single point with band energies, 23 runs (16 atoms, 160 k-points): from 13 s (bands at 220 k-points) to 96 s (bands at 1,294 k-points) on 16 vCPUs, summing to 19 min.", "BoltzTraP2, band interpolation and Boltzmann transport, 4 runs (16 atoms): from 4 s (8 bands, 87 irreducible k-points) to 15 s (8 bands, 1,510 irreducible k-points) on 4 vCPUs (AMD EPYC), summing to 28 s.", "BoltzTraP2, band interpolation and Boltzmann transport, 2 runs (16 atoms, 8 bands): 41 s (4,207 irreducible k-points) and 6.4 min (11,647 irreducible k-points) on 32 vCPUs.", "Together these used 8.9 vCPU-hours."]}}